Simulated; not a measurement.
{"formula": "Dy3CuSiS7", "space_group": "P6_3", "property": "orbital make-up of the electronic states", "method": {"name": "r²SCAN, with Löwdin's projections of the states", "program": "our DFT code", "known_error": "In our tests on 61 crystals, our DFT code and VASP agreed within 0.05 eV on a centre and 1 point on a share nine times in ten, but another choice of orbitals often changes a share by 10 to 60% of itself, and typically moves a centre by 0.1 eV, or by 0.3 for an early metal's d and 0.7 for a metal's p."}, "notes": ["Our DFT code projects the states on free atoms' orbitals, made orthogonal by Löwdin's method, and our own script averages over energy, so counts and shares are approximate.", "A shell's centre is the mean energy of the middle 80% of its filled states, over all its element's atoms, and its marks are the means around their 10% and 90% points. Its count includes its share of the bonds, so a formally empty shell has one too.", "Energies are from the valence-band top, and states are counted down to −12 eV, or −17 for Dy 5d, Si 3p and S 3p. A shell may have gaps between its marks, so its centre is a mean and needn't be a level. Weight in a distant band can pull a mark far out, and the centre too.", "The shares of the highest filled and the lowest empty state are means over any states that are degenerate with them. Those within 0.3 eV can differ, since a flatter band nearby can outweigh that state.", "The rest of the states lies in shells that aren't named, such as most elements' outer s, or in no orbital, as between the atoms. Most metals' empty p shells aren't projected on, so their neighbours' counts and shares take in part of that weight.", "The d shell of Dy is wide enough to take in part of the neighbours' states, so its weight in the filled states can be too high.", "The remaining notes are on the crystal's structure and ground state.", "Dy is calculated as trivalent, with its 4f electrons held in the core, so their moment and levels are left out. Its PAW file is pslibrary's, regenerated with an added f projector that was set by agreement with VASP.", "r²SCAN puts Cu's and Ag's filled d levels too high, so such a compound's gap is typically 0.6 to 1.1 eV too narrow, and can close."], "structure": {"cell": {"a": 9.862, "c": 5.689}, "sites": [["Dy", "6c", 0.1291, 0.3574, 0], ["Cu", "2a", 0, 0, 0.4563], ["Si", "2b", "1/3", "2/3", 0.5892], ["S", "2b", "1/3", "2/3", 0.2201], ["S", "6c", 0.0943, 0.257, 0.4721], ["S", "6c", 0.1067, 0.5833, 0.7378]], "relaxed_in": "r²SCAN", "starting_structure": "a calculated one from the Materials Project"}, "values": {"filled_shells": {"Dy 5d": {"electrons_per_atom": 1.8, "centre_eV": null, "lower_mark_eV": null, "upper_mark_eV": -1.0}, "Cu 3d": {"electrons_per_atom": 9.7, "centre_eV": -1.81, "lower_mark_eV": -3.5, "upper_mark_eV": -0.4}, "Si 3p": {"electrons_per_atom": 2.2, "centre_eV": null, "lower_mark_eV": null, "upper_mark_eV": -3.0}, "S 3p": {"electrons_per_atom": 4.7, "centre_eV": -2.82, "lower_mark_eV": -5.1, "upper_mark_eV": -0.9}}, "shares_within_0.3_eV_of_the_valence_band_top_percent": {"S 3p": 59, "Cu 3d": 31, "Dy 5d": 7, "the rest": 3}, "shares_within_0.3_eV_of_the_conduction_band_bottom_percent": {"Dy 5d": 78, "S 3p": 6, "Si 3p": 2, "the rest": 13}, "shares_of_the_highest_filled_state_percent": {"S 3p": 65, "Cu 3d": 27, "Dy 5d": 4, "the rest": 3}, "shares_of_the_lowest_empty_state_percent": {"Dy 5d": 79, "S 3p": 4, "Si 3p": 3, "the rest": 14}}, "ground_state": {"method": "r²SCAN", "program": "our DFT code", "energy_above_hull_meV_per_atom": 0, "magnetic_order_without_4f_moments": "none"}, "notes_on_the_results": {"notes": ["Part of Dy 5d lies far down, among the s bands, which pull its lower mark down to −12.2 eV, and can pull its centre too, which comes out at −3.85 eV, so neither is given as a value.", "Part of Si 3p lies far down, among the s bands, which pull its lower mark down to −13.0 eV, and can pull its centre too, which comes out at −7.39 eV, so neither is given as a value."]}, "run_times": {"this_property": ["Our DFT code, r²SCAN single point with density of states (24 atoms, 45 k-points, 490-point k-mesh for the density of states): 58 s on 16 vCPUs (AMD EPYC)."]}}